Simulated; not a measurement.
{"formula": "Na3LiNp2S6", "space_group": "C2/m", "property": "a calculation that gave no result", "of": {"calculation": "an absorption spectrum", "settings": {"gap": "HSE06", "wavelength": 589, "thickness": 500}}, "method": {"name": "an absorption spectrum, for the crystal as relaxed in r²SCAN", "program": "dft"}, "notes": ["The remaining notes are on the crystal's structure and ground state.", "A partly filled 5f shell has several states in r²SCAN, and a calculation can end in one that is up to 0.1 eV per atom above the lowest, with another gap and another ranking of the magnetic orders.", "The ground state's moments on neptunium are the spins alone, without the orbital moments that spin–orbit coupling brings. The real moments on neptunium, and their order, may be quite different, or they may vanish.", "With moments on an open 5f shell, the gap in r²SCAN was typically one to two thirds of HSE06's in our tests, both without spin–orbit coupling, which may narrow them.", "With spin–orbit coupling a gap in r²SCAN is usually too narrow, so it needn't be nearer the real one than the gap without.", "r²SCAN can choose the wrong magnetic order, or give one to a crystal that really has none."], "structure": {"cell": {"a": 6.886, "b": 11.918, "c": 6.956, "beta": 109.24}, "sites": [["Na", "2a", 0, 0, 0], ["Na", "4g", 0, 0.3386, 0], ["Li", "2d", 0, 0.5, 0.5], ["Np", "4h", 0, 0.167, 0.5], ["S", "4i", 0.2311, 0, 0.7272], ["S", "8j", 0.2482, 0.3276, 0.7267]], "relaxed_in": "r²SCAN", "starting_structure": "a calculated one from the Alexandria database"}, "ground_state": {"method": "r²SCAN", "program": "dft", "energy_above_hull_meV_per_atom": 0, "magnetic_order": "antiferromagnetic"}, "notes_on_the_results": {"notes": ["The electrons settled in another state when the spectrum was calculated."]}, "run_times": {"this_calculation": ["r²SCAN single point with independent-particle optics (24 atoms, 80 k-points, 149 empty bands, k·p interpolation between the k-points, spin-polarised): 61 min on 16 vCPUs (Intel Xeon)."]}}